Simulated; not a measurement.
{"formula": "RbHoSe2", "space_group": "R-3m", "property": "phonon spectrum", "method": {"name": "harmonic phonons by finite displacements in r²SCAN+rVV10", "program": "Our DFT code for the forces and phonopy 4.13 for the interpolation, with our own scripts for the force constants and sums", "known_error": "In our tests of r²SCAN on insulators without moments, the highest optical frequency at Γ, without any longitudinal shift, was typically 1.3% from the measured one (91 crystals) and the entropy at 298 K 1.2% (62), with nine in ten within about 6 and 4%, but one soft polar mode was 30% too low."}, "notes": ["The force constants are from frozen waves at 8 distinct wavevectors, on a superlattice that is at least 16 Å across.", "The LO–TO splitting is from Born charges and ε∞ found by perturbation theory in our DFT code with r²SCAN.", "The optical frequencies at Γ are without the shift of the longitudinal modes.", "The sums over the modes are given whether or not the crystal survives to each temperature, and leave out anharmonicity and thermal expansion.", "The sums also lack the part of the 4f electrons that are held in the core.", "An instability between the calculated wavevectors could be missed, as could a weak one to a uniform strain.", "The Debye temperature is that of a Debye spectrum with the same mean frequency, and can lie far from the usual one, which rests on the sound waves.", "The dispersion's lines are in the reciprocal axes of the conventional cell, and run from Γ up to the wave that doubles the primitive cell. A point with * is interpolated, which is least sure for the lowest branches, and can make a real mode imaginary. At ζ = 0 the longitudinal modes have their shift for that direction.", "Wavevectors q are in the reciprocal axes of the conventional cell.", "Our tests of these vibrations against measurement had no crystal with a partly filled 4f shell in the core.", "The remaining notes are on the crystal's structure and ground state.", "Ho is calculated as trivalent, with its 4f electrons held in the core, so their moment and levels are left out. Its PAW file is pslibrary's, regenerated with an added f projector that was set by agreement with VASP.", "The gap in r²SCAN+rVV10 is usually too narrow, but the 4f levels that are left out, above all Pr's and Tb's, can really lie inside a wide gap, and make the real one narrower still."], "structure": {"cell": {"a": 4.168, "c": 23.672}, "sites": [["Rb", "3a", 0, 0, 0], ["Ho", "3b", 0, 0, 0.5], ["Se", "6c", 0, 0, 0.2321]], "relaxed_in": "r²SCAN+rVV10", "starting_structure": "a measured one from the Crystallography Open Database"}, "values": {"has_imaginary_modes": false, "highest_frequency_cm-1": 204, "optical_frequencies_at_gamma_cm-1": [72, 72, 114, 127, 127, 132, 132, 170, 177], "highest_longitudinal_frequency_at_gamma_cm-1": 204, "frequencies_at_zone_boundary_cm-1": {"q = (0, 0, 3/2)": [35, 35, 59, 62, 62, 102, 126, 126, 134, 134, 181, 201], "q = (0, 1/2, 1)": [58, 60, 78, 85, 88, 124, 129, 136, 137, 151, 165, 168], "q = (1/2, 0, 1/2)": [66, 71, 72, 87, 89, 111, 132, 133, 141, 150, 166, 170]}, "dispersion_cm-1": {"(ζ, 0, 0)": {"ζ = 0": [0, 0, 0, 72, 72, 114, 127, 132, 132, 170, 177, 198], "ζ = 3/8*": [62, 67, 69, 84, 90, 107, 132, 134, 142, 150, 162, 180], "ζ = 3/4": [40, 43, 68, 74, 92, 109, 130, 134, 142, 160, 164, 178], "ζ = 9/8*": [36, 42, 55, 63, 73, 104, 126, 134, 136, 152, 175, 193], "ζ = 3/2": [58, 60, 78, 85, 88, 124, 129, 136, 137, 151, 165, 168]}, "(ζ, ζ, 0)": {"ζ = 0": [0, 0, 0, 72, 72, 114, 127, 132, 132, 170, 177, 198], "ζ = 1/6*": [45, 63, 75, 78, 89, 99, 131, 135, 145, 157, 162, 182], "ζ = 1/4": [60, 75, 77, 82, 97, 113, 132, 137, 142, 157, 159, 168], "ζ = 1/3*": [71, 77, 77, 86, 108, 108, 135, 135, 140, 158, 159, 164], "ζ = 1/2": [58, 60, 78, 85, 88, 124, 129, 136, 137, 151, 165, 168]}, "(0, 0, ζ)": {"ζ = 0": [0, 0, 0, 72, 72, 127, 127, 131, 132, 132, 170, 204], "ζ = 3/8*": [12, 12, 19, 71, 71, 127, 127, 127, 133, 133, 172, 204], "ζ = 3/4*": [22, 22, 37, 68, 68, 118, 126, 126, 133, 133, 176, 203], "ζ = 9/8*": [31, 31, 52, 64, 64, 107, 126, 126, 134, 134, 179, 202], "ζ = 3/2": [35, 35, 59, 62, 62, 102, 126, 126, 134, 134, 181, 201]}}, "density_of_states": {"bin_width_cm-1": 20, "percent_of_modes": [0, 2, 7, 20, 12, 8, 18, 17, 12, 3, 0]}, "mean_frequency_cm-1": 114, "mean_frequency_by_element_cm-1": {"Rb": 83, "Ho": 102, "Se": 135}, "debye_temperature_of_the_mean_frequency_K": 218, "widest_gap_cm-1": 0, "zero_point_energy_meV_per_atom": 21.2, "vibrational_free_energy_meV_per_atom": {"50 K": 20, "100 K": 14, "200 K": -13, "298 K": -51, "600 K": -213, "1000 K": -488}, "vibrational_entropy_J_per_K_mol_atoms": {"50 K": 6.4, "100 K": 17.5, "200 K": 32.7, "298 K": 42.2, "600 K": 59.4, "1000 K": 72.1}, "isochoric_heat_capacity_J_per_K_mol_atoms": {"50 K": 11.6, "100 K": 19.8, "200 K": 23.4, "298 K": 24.3, "600 K": 24.8, "1000 K": 24.9}, "isochoric_specific_heat_at_298_K_J_per_g_K": 0.238, "mean_on_site_force_constant_N_per_m": {"Rb": 38, "Ho": 119, "Se": 90}, "rms_displacement_along_one_axis_at_298_K_Å": {"Rb": 0.126, "Ho": 0.091, "Se": 0.094}, "rms_displacement_along_one_axis_at_0_K_Å": {"Rb": 0.051, "Ho": 0.035, "Se": 0.043}, "rms_displacement_by_axis_at_298_K_Å": {"Rb": {"c": 0.113, "perpendicular to c": 0.132}, "Ho": {"c": 0.098, "perpendicular to c": 0.088}, "Se": {"c": 0.095, "perpendicular to c": 0.094}}}, "ground_state": {"method": "r²SCAN+rVV10", "program": "our DFT code", "energy_above_hull_meV_per_atom": 0, "magnetic_order_without_4f_moments": "none"}, "notes_on_the_results": {"notes": ["The zone's boundary is listed only where a wave doubles the cell. The softest mode there has 59% of its kinetic energy on Ho and 41% on Se, and moves the atoms mostly perpendicular to c. Ho moves furthest.", "The spectrum has no gap wider than 6 cm⁻¹."]}, "run_times": {"this_property": ["Our DFT code, r²SCAN+rVV10 single point, 7 runs (4 atoms, 256 k-points): 11 to 39 s each on 4 vCPUs (AMD EPYC), summing to 3.8 min.", "Our DFT code, r²SCAN+rVV10 single point, 27 runs: from 14 s (8 atoms, 128 k-points) to 30 s (16 atoms, 64 k-points) on 16 vCPUs (AMD EPYC), summing to 9.8 min.", "Our DFT code, r²SCAN DFPT permittivity and Born charges with their ground state (4 atoms, 100 k-points, 240-point k-mesh for the field's response in a reduced basis, 1,920-point k-mesh for the sum of the electric susceptibility): 3.0 min on 4 vCPUs (AMD EPYC).", "phonopy, phonon spectrum and thermal properties from given force constants (4 atoms): 1 s on 4 vCPUs (AMD EPYC).", "phonopy, phonon density of states from given force constants (4 atoms): 2 s on 4 vCPUs (AMD EPYC).", "phonopy, phonon dispersion from given force constants (4 atoms): 2 s on 4 vCPUs (AMD EPYC).", "Together these used 3.1 vCPU-hours."]}}